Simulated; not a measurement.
{"formula": "Au3In4", "space_group": "C2/m", "property": "orbital make-up of the electronic states", "method": {"name": "r²SCAN, with Löwdin's projections of the states", "program": "our DFT code", "known_error": "In our tests on 61 crystals, our DFT code and VASP agreed within 0.05 eV on a centre and 1 point on a share nine times in ten, but another choice of orbitals often changes a share by 10 to 60% of itself, and typically moves a centre by 0.1 eV, or by 0.3 for an early metal's d and 0.7 for a metal's p."}, "notes": ["Our DFT code projects the states on free atoms' orbitals, made orthogonal by Löwdin's method, and our own script averages over energy, so counts and shares are approximate.", "A shell's centre is the mean energy of the middle 80% of its filled states, over all its element's atoms, and its marks are the means around their 10% and 90% points. Its count includes its share of the bonds, so a formally empty shell has one too.", "Energies are from the Fermi level, and states are counted down to −12 eV, or −17 for In 5s and In 5p. A shell may have gaps between its marks, so its centre is a mean and needn't be a level. Weight in a distant band can pull a mark far out, and the centre too.", "Densities of states are of both spins, and are converged to about 5%, except beside narrow peaks and in dips. Those at the Fermi level are averaged over about 0.1 eV, so beside a steep edge they take in its tail.", "The rest of the states lies in shells that aren't named, such as most elements' outer s, or in no orbital, as between the atoms. Most metals' empty p shells aren't projected on, so their neighbours' counts and shares take in part of that weight.", "These states are calculated without spin–orbit coupling, which would split Au 5d and In 5p."], "structure": {"cell": {"a": 7.676, "b": 4.42, "c": 9.79, "beta": 104.9}, "sites": [["Au", "2a", 0, 0, 0], ["Au", "4i", 0.0974, 0, 0.2925], ["In", "4i", 0.1986, 0, 0.5962], ["In", "4i", 0.3804, 0, 0.1429]], "relaxed_in": "r²SCAN", "starting_structure": "a calculated one from the Alexandria database"}, "values": {"filled_shells": {"Au 5d": {"electrons_per_atom": 9.6, "centre_eV": -5.08, "lower_mark_eV": -6.4, "upper_mark_eV": -3.8}, "In 5s": {"electrons_per_atom": 1.3, "centre_eV": -5.33, "lower_mark_eV": -8.5, "upper_mark_eV": -1.2}, "In 5p": {"electrons_per_atom": 2.0, "centre_eV": -3.48, "lower_mark_eV": -7.5, "upper_mark_eV": -0.5}}, "states_at_the_fermi_level_per_eV_per_atom": 0.36, "mean_states_per_eV_per_atom_in_ranges_from_the_fermi_level": {"−1.5 to 0 eV": 0.37, "−0.3 to 0 eV": 0.37, "0 to 0.3 eV": 0.32, "0 to 1.5 eV": 0.31}, "shares_at_the_fermi_level_percent": {"In 5p": 68, "In 5s": 13, "Au 5d": 8, "the rest": 11}, "states_at_the_fermi_level_per_eV_per_atom_of_its_element": {"Au 5d": 0.068, "In 5s": 0.083, "In 5p": 0.42}}, "ground_state": {"method": "r²SCAN", "program": "our DFT code", "energy_above_hull_meV_per_atom": 1, "magnetic_order": "none"}, "notes_on_the_results": {"notes": ["Within 1.5 eV of the Fermi level the density of states, per eV and atom and averaged over about 0.1 eV, is highest (0.43) at −1.05 eV. Within 1.5 eV of the Fermi level it is lowest (0.28) at +0.95 eV.", "The remaining notes are on the crystal's structure and ground state.", "The crystal's structure is within 0.1 Å of space group R-3m."]}, "run_times": {"this_property": ["Our DFT code, r²SCAN single point with density of states (7 atoms, 400 k-points, 2,268-point k-mesh for the density of states): 23 s on 16 vCPUs (AMD EPYC)."]}}